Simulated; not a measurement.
{"formula": "C2H16N2Na4O16P4Zn", "space_group": "P-1", "property": "band gap under pressure", "method": {"name": "r²SCAN+rVV10, from cells of slightly less and more volume with the shape and atoms relaxed, at 0 K", "program": "dft", "known_error": "In our tests of r²SCAN on nine mostly stiff crystals without moments, the gap's dE/d ln V was on average 1.0 eV from the measured one and its dE/dP 7 meV per GPa, though a soft crystal's error per GPa can be many times that."}, "notes": ["The remaining notes are on the crystal's structure and ground state.", "The gap in r²SCAN+rVV10 is typically 20 to 30% too narrow, by our tests."], "structure": {"cell": {"a": 5.499, "b": 6.095, "c": 12.282, "alpha": 92.63, "beta": 93.39, "gamma": 93.92}, "sites": [["Na", "2i", 0.0096, 0.5886, 0.8117], ["Na", "2i", 0.3923, 0.4018, 0.3876], ["Zn", "1a", 0, 0, 0], ["C", "2i", 0.4593, 0.9422, 0.2091], ["P", "2i", 0.1478, 0.8958, 0.2518], ["P", "2i", 0.4992, 0.1976, 0.1377], ["O", "2i", 0.0083, 0.8189, 0.1422], ["O", "2i", 0.0797, 0.1125, 0.3033], ["O", "2i", 0.1396, 0.7027, 0.3279], ["O", "2i", 0.2587, 0.2351, 0.0741], ["O", "2i", 0.2808, 0.8484, 0.5482], ["O", "2i", 0.2929, 0.3106, 0.5603], ["O", "2i", 0.2876, 0.821, 0.9365], ["O", "2i", 0.4358, 0.6248, 0.7721], ["N", "2i", 0.484, 0.2466, 0.8623], ["H", "2i", 0.1471, 0.3243, 0.6014], ["H", "2i", 0.1391, 0.8436, 0.5933], ["H", "2i", 0.2199, 0.8061, 0.4732], ["H", "2i", 0.3066, 0.1511, 0.5516], ["H", "2i", 0.3027, 0.2249, 0.8806], ["H", "2i", 0.407, 0.7442, 0.0658], ["H", "2i", 0.41, 0.0444, 0.7202], ["H", "2i", 0.5045, 0.6048, 0.1778]], "relaxed_in": "r²SCAN+rVV10", "starting_structure": "a measured one from the Crystallography Open Database"}, "values": {"gap_slope_with_pressure_meV_per_GPa": 120, "gap_slope_with_log_volume_eV": -5.64, "least_direct_gap_slope_with_log_volume_eV": -5.64, "hydrostatic_bulk_modulus_GPa": 46.9}, "ground_state": {"method": "r²SCAN+rVV10", "program": "dft", "energy_above_hull_meV_per_atom": 81, "band_gap_eV": 5.45, "magnetic_order": "none"}, "notes_on_the_results": {"notes": ["With 2% less and more volume (steps of 0.02 in ln V), and the shape and atoms relaxed, the pressure changes by +0.99 and −0.88 GPa, which is a bulk modulus of 46.9 GPa. Each 1% of volume changes a by 0.30%, b by 0.36% and c by 0.32%, and the angles too.", "The r²SCAN+rVV10 gap changes by +113 meV when squeezed and by −112 meV when stretched, so dE/d ln V is −5.64 eV and dE/dP is 120.3 meV per GPa.", "The gap stays direct, so the least direct gap has nearly the same slope."]}, "run_times": {"this_property": ["r²SCAN+rVV10 relaxation in a fixed cell, 9 runs (45 atoms, 108 k-points): from 37 s (4 steps) to 71 s (7 steps) on 16 vCPUs, summing to 8.0 min.", "r²SCAN+rVV10 single point with band energies, 3 runs (45 atoms, 24 k-points, bands at 40 k-points): 12 to 14 s each on 16 vCPUs (AMD EPYC), summing to 39 s.", "Together these used 2.3 vCPU-hours."]}}